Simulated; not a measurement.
{"formula": "La2AuSi", "space_group": "P2_1/m", "property": "plasma frequency and Fermi velocity", "method": {"name": "r²SCAN", "program": "The DFT code and BoltzTraP2 26.3.1", "known_error": "In our tests on 28 metals, its plasma frequencies missed the measured ones by 13% in the median and were mostly too high, most of all in the magnets Fe and FeSn, at 1.7 and 2.6 times the measured."}, "notes": ["BoltzTraP2 interpolated the bands from 1880 irreducible k-points. The sums over the Fermi surface are at 300 K, without spin–orbit coupling. The plasma frequency is Drude's, unscreened. All electrons are taken to have one mean free path λ, which isn't calculated. Correlations that make electrons heavier are left out."], "caution": "The crystal's structure or ground state is in some doubt; see the notes after the results.", "values": {"plasma_frequency_eV": 2.55, "rms_fermi_velocity_1e5_m_per_s": 2.47, "resistivity_times_mean_free_path_1e-16_ohm_m2": 20.4, "lowest_plasma_frequency_eV": 2.28, "highest_plasma_frequency_eV": 2.78, "resistivity_times_mean_free_path_along_best_axis_1e-16_ohm_m2": 18.1, "resistivity_times_mean_free_path_along_worst_axis_1e-16_ohm_m2": 25.2}, "structure": {"cell": {"a": 6.108, "b": 4.403, "c": 8.625, "beta": 109.47}, "sites": [["La", "2e", 0.205, 0.25, 0.4244], ["La", "2e", 0.7081, 0.25, 0.9336], ["Au", "2e", 0.1429, 0.25, 0.7876], ["Si", "2e", 0.6316, 0.25, 0.2918]], "relaxed_in": "r²SCAN", "starting_structure": "a calculated one from the Alexandria database"}, "ground_state": {"method": "r²SCAN", "program": "dft", "energy_above_hull_meV_per_atom": 58, "magnetic_order": "none", "kind_of_order_is_decided_in_this_method": false}, "notes_on_the_results": {"notes": ["The plasma frequency is 2.78 eV at 21° from the normal to the bc plane, 2.57 along b and 2.28 at 7° from [10−1], with a root mean square of 2.55. On their own k-mesh, these sums have 1.12 states per eV and atom at the Fermi level.", "The resistivity times λ is 18.1 × 10⁻¹⁶ Ω m² at 12° from the normal to the bc plane, 19.2 along b and 25.2 at 12° from c, with a harmonic mean of 20.4.", "The remaining notes are on the crystal's structure and ground state.", "The magnetic order is undecided, since the lowest states are too close to rank with confidence."]}, "run_times": {"this_property": ["r²SCAN single point with band energies, 8 runs (8 atoms, 240 k-points): from 9 s (bands at 320 k-points) to 31 s (bands at 940 k-points) on 16 vCPUs, summing to 2.0 min.", "BoltzTraP2, band interpolation and Boltzmann transport, 4 runs (8 atoms, 8 bands): from 2 s (104 irreducible k-points) to 14 s (1,880 irreducible k-points) on 4 vCPUs (AMD EPYC), summing to 21 s.", "Together these used 33 vCPU-minutes."]}}